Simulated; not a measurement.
{"formula": "C5H3ClN2O2", "space_group": "P2_1/c", "property": "band gap", "method": {"name": "HSE06, without phonons or spin–orbit coupling, but for the values that name the coupling", "program": "dft", "known_error": ""}, "notes": ["Coordinates of k are in the reciprocal axes of the conventional cell."], "structure": {"cell": {"a": 7.223, "b": 11.943, "c": 7.647, "beta": 117.93}, "sites": [["C", "4e", 0.0389, 0.0596, 0.2643], ["C", "4e", 0.1039, 0.7245, 0.4264], ["C", "4e", 0.1151, 0.6099, 0.4042], ["C", "4e", 0.1982, 0.2409, 0.3664], ["C", "4e", 0.1998, 0.1257, 0.4001], ["H", "4e", 0.036, 0.5294, 0.7915], ["H", "4e", 0.2216, 0.7318, 0.0552], ["H", "4e", 0.2421, 0.5616, 0.5155], ["O", "4e", 0.3101, 0.5107, 0.1388], ["O", "4e", 0.4572, 0.6048, 0.8588], ["N", "4e", 0.0484, 0.2115, 0.7078], ["N", "4e", 0.3625, 0.0699, 0.5734], ["Cl", "4e", 0.381, 0.1685, 0.0356]], "relaxed_in": "r²SCAN+rVV10", "starting_structure": "a measured one from the Crystallography Open Database"}, "values": {"band_gap_eV": 3.63, "gap_type": "direct", "valence_top_at": "zone-boundary point k = (0.5, 0, 0)", "conduction_bottom_at": "zone-boundary point k = (0.5, 0, 0)", "least_direct_gap_eV": 3.63, "band_gap_with_spin_orbit_eV": 3.63}, "ground_state": {"method": "r²SCAN+rVV10", "program": "dft", "energy_above_hull_meV_per_atom": 521, "band_gap_eV": 2.76, "magnetic_order": "none"}, "notes_on_the_results": {"notes": ["Spin–orbit coupling doesn't change the gap in r²SCAN on this structure, and so is taken not to change HSE06's.", "The remaining notes are on the crystal's structure and ground state.", "Its volume ends 8% smaller than in the measured structure from which it began. The calculation leaves out thermal and zero-point expansion.", "Another structure of this formula, a measured one (COD 2225471) in space group P1, made of separate C₅H₃O₂N₂Cl molecules whose atoms are bonded differently, lies 19 meV per atom below the crystal."]}, "run_times": {"this_property": ["HSE06 single point with band energies (52 atoms, 18 k-points, bands at 7 k-points): 42 s on 32 vCPUs (Intel Xeon).", "r²SCAN single point, 2 runs (52 atoms): 6 s (18 k-points) and 11 s (90 k-points) on 16 vCPUs (AMD EPYC).", "r²SCAN single point with band energies, 2 runs (52 atoms, 18 k-points): 11 s (bands at 29 k-points) and 21 s (bands at 61 k-points) on 16 vCPUs (AMD EPYC).", "r²SCAN+SOC single point with band energies (52 atoms, 18 k-points, with a search for the band edges over many further k-points): 18 s on 16 vCPUs (AMD EPYC).", "Together these used 40 vCPU-minutes.", "Of these, the runs added for a study of the band edges with spin–orbit coupling (methods run: r²SCAN, r²SCAN+SOC) used 18 vCPU-minutes.", "A calculation may also rest on runs that weren't added for it."]}}